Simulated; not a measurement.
{"film": "Ni2Si", "face": "δ-Ni₂Si(100)", "precursor": "Ni(iPr-amd)2", "co_reactants": ["SiH3N(CH3)2"], "abbreviations": {"HiPr-amd": "N,N'-diisopropylacetamidine, C8H18N2", "iPr-amd": "N,N'-diisopropylacetamidinate, C8H17N2"}, "about": "A calculated cycle of thermal atomic layer deposition (ALD), in growth on one face of the film itself, so it says nothing of nucleation on another material. Its values are calculated, and use a measurement only where they say so. The precursor and the process may never have been tried, and volatility wasn't calculated. * marks an adsorbed species, (g) a gas and (s) a solid. Formulas show which atoms are joined, and no multiple bonds.", "caveat": "In rev-vdW-DF2's tests of this slab with Cl, CO and an adatom, a finer k-mesh than the energies' moved an energy of adsorption by up to 0.007 eV (0.5%), a wider cell (where the site was the same) by 0.009 eV (0.7%), and more held layers by 0.07 eV (5.0%), where the percentages are of those energies' mean size. The film is taken to be this form of the crystal, though it may grow in another, or be amorphous.", "series": ["Thermal ALD on δ-Ni₂Si(100) with SiH3N(CH3)2, in which the metal's precursor changes", "Thermal ALD on δ-Ni₂Si(100) from Ni(iPr-amd)2, in which the co-reactant changes", "Thermal ALD from Ni(iPr-amd)2 and SiH3N(CH3)2, in which the film or its face changes"], "conditions": "Ni(iPr-amd)2 at 10 Pa for 2 s, then SiH3N(CH3)2 at 100 Pa for 10 s, each followed by 5 s in vacuum.", "method": {"slab": "The slab was cut from the crystal at rev-vdW-DF2's lattice (a = 5.016, b = 3.715, c = 7.040 Å), and is 6.9 Å thick, with its lowest 44% of atoms held and Ni outermost. In rev-vdW-DF2 it had the lowest surface energy, by only 1 to 3%, of 57 endings of 9 low-index faces that aren't polar, each in its smallest cell, at chemical potentials midway between those of the film's equilibria with its two neighbouring solids.", "dft": "Plane-wave PAW DFT in our DFT code. Each adsorbed fragment and each step was calculated alone on a slab about 11 to 14 Å wide. Learned potentials proposed poses and paths, and rev-vdW-DF2 gave the structures and the adsorbates' harmonic vibrations. r²SCAN+rVV10, optB88-vdW and RPBE are single points on those. optB88-vdW is close kin to rev-vdW-DF2, so their agreement shows little. RPBE has no dispersion, and can leave a molecule unbound on those structures, which acts as a false barrier to its landing, so its kinetics means little for bulky precursors.", "network": "The steps were listed by rule: the loss of each ligand, the scissions of small fragments, chosen transfers of H and of ligands, and the ways to volatile products. A step outside that list may be faster. A metal complex or silane that any of our cycles doses is taken only in the pose in which it lands, even where a step makes it on the face. Some have a form that is lower by 0.2 to about 2 eV, so such a step can be far too slow. A larger ligand breaks down only by the one or two routes that a rough search with the learned potential PET-MAD found easiest, and takes H in one order. That choice matters: for one Ru precursor, adding other cycles' carbon fragments cut the growth 7 to 600 times, and the precursor's own deposition thousands of times.", "rates": "Harmonic transition-state theory, on the adsorbates' own modes less a saddle's lowest, with those under 50 cm⁻¹ raised to that, and ideal gases with their full entropy. There's no tunnelling, and equivalent paths count once. Diffusion and a molecule's landing in its adsorbed state are assumed to have no barrier. An atom joins or leaves a solid, with no barrier, as a bare adatom. On a flat face a lone one usually lies well above the solid, so the last ligand may leave more easily at a real step or island. A metal atom can also do so with one of the face's O, as at a kink, and in a further run with one halogen. Either can give etching, which may or may not be real. Where DFT's layers of a compound film's own elements, or of Al or Zn, gather into islands, atoms also pass straight between those and the solids, which can speed etching as well as growth, though a step's values are a lone adatom's. Other atoms first have to leave theirs.", "simulation": "Our own mean-field rate equations, with 15 sites a nm² and nothing fitted to measurements, ran from the clean face for up to 100 cycles. Residues can go on building up for thousands, so even a growth that isn't marked as still changing may later fall, or stop. By-products never return, one with a metal, Si or B but no C or H leaves no faster than its vapour pressure in that functional allows (where it isn't also a reactant, and the calculated solids and 100 Pa of O2 can make it up; RPBE's is often many powers of ten above the others', and can give false etching), and the face keeps its structure. In a cycle, residues stay on top and block the face, and a solid that their chemical potentials favour is only noted. The precursor was also run by itself, on the steps that all its cycles on this face share, and once more with its metal's carbides, nitrides, oxides and phosphides free to grow and one atomic layer of the film within reach. Any carbon of its own can also become graphite, with no barrier, in a third such run, and in no other. In those three its own O, and its N except on a nitride, are crowded as its other fragments are. No other solid has a surface of its own, so the model can miss the growth of an oxide that ends a real window. The cycles ended sooner only where they repeated exactly, or were very slow to integrate. Any others are marked as still changing if their deposit varied by over 5% plus 0.005 atoms a nm² in the last 30, unless they swing. A swing's mean can depend on the time steps. The metal and each calculated compound of the film's two elements can grow, with no barrier to nucleation or to mixing, though a bare metal atom reaches a compound only through its pure solid, and one atomic layer of the earlier film can react in each cycle, or in the whole of a reactant's run by itself. Many windows rest on that depth. Si or B that nothing takes up stays adsorbed, so its dose limits itself by assumption. Bare foreign adatoms that are under 1e-20 a site name no solid, unless the face also holds islands of them, or bare carbon chains.", "crowding": "A fragment's binding weakens as in DFT's layers of it, or of one with the same two or more atoms other than H, and steeply beyond the densest, which a small cell can make too sharp for a large ligand. Any other, and NH3, is raised by the layer's spreading pressure times its van der Waals footprint, and if it's volatile by at most its binding. Any attraction in DFT's layers is left out, unless single atoms gather into islands. A gas with a calculated vapour pressure counts as volatile above 1e-4 Pa, a sharp switch that can itself start or stop the growth. Only this cycle's own layers lend their curves, so another cycle on this face may crowd the same fragment differently. A molecule that may lie on top of the layer takes almost no room, so one that evaporates slowly can pile up past a layer. A metal complex's saddle is raised as its reactants are, and any other by the mean of its two sides. There are no hydrogen bonds between unlike species, so NH3 and H2O are hindered too much. In 5678 of our rev-vdW-DF2 calculations of a fragment or a saddle in a layer of another, made after this rule was chosen, the mean rise was 0.52 eV, and 0.80 eV by this rule, whose mean error was 0.50 eV (77% of the rises' mean size). 40% of those layers were of O, CO, Cl or F, and 75% on pure metals. A full layer can jam, since a step's products need their whole size in it, which can give a false lack of growth. Growth can be very sensitive to those sizes: making one residue 7% smaller cut one cycle's a hundredfold, and giving fragments that differ only in H their own sizes, in place of one, moved some onsets by over 200 K, in several functionals alike. The model also assumes that H crowds only H, that bare metal atoms crowd only each other, that a co-reactant's own O, N, halogen, Si, B, Al or Zn species crowd only each other (but for O beside a halide or oxide precursor), and that all the rest crowd each other. In DFT's layers those groups do crowd each other. The assumption stands in for a real layer's defects and for reactions on top of it, so the groups' amounts can add up to more than a real face holds. One further run has a single group. Where a layer was calculated in two cells, and its lone fragment binds more strongly in the wider one than in the narrower, that gain is left out, as is any smaller repulsion."}, "checks_against_measurements": ["This model missed our pass mark against published processes (70% of each outcome right, and temperatures within 50 K, better than guessing their median and 75% in order). So did an earlier version, whose cases guided its changes. It ran at its own doses, on flat faces, and is fitted to no case, but wasn't built blind to any. Growth counted, self-limited or not, at any temperature that the paper tried, unless one foreign solid stayed favoured. The figures are rev-vdW-DF2's. Its new cases are too few for a pass. Of 6 processes that grew the metal, it grew it in 3, but all of those are just old cases with one more dose. In 6 that grew an oxide or a nitride, it grew no metal, but nothing else either. For 7 precursors, its temperatures of decomposition were a mean 219 K from the published ones (42% of the absolute temperature; +162 K with its sign), or 120 K (23%; +40 K) if their carbon can become graphite, against 85 K for guessing their median. Many of the published ones are only upper bounds, and one is disputed. On the old cases, which are no test of the changes, it grew the metal in 19 of the 24 that did (RPBE in 4, and rev-vdW-DF2 in 2 if every adsorbate crowds every other), and wrongly in 3 of the 11 that didn't. It was off by 78 K (16%; +58 K) in 18 lowest reported temperatures of growth, against 47 K for guessing, and by 267 K (50%; +255 K) in 8 of decomposition, or 126 K (24%; +37 K) with graphite, against 86 K. Temperatures outside 50 to 650 °C count as those ends, and without graphite 9 of the 15 precursors didn't decompose below 650 °C. Most of the processes that grew the metal burn the ligands of Ru, Rh or Ir, and none confirms the model's growth from a chloride, or of a silicide or an aluminide.", "Against the tabulated enthalpies of 26 whole reactions of 12 precursors (halides, carbonyls and RuO₄), for each molecule of precursor, the mean absolute error was 1.57 eV (47% of the mean size) in rev-vdW-DF2, 1.59 (47%) in r²SCAN+rVV10, 1.94 (57%) in optB88-vdW and 1.76 (52%) in RPBE. Every one was too far uphill in every method, so the methods' spread doesn't show this error. VASP repeated three of them in all but RPBE, and was a further 0.05 to 0.36 eV uphill (2% to 13% of the error). In rev-vdW-DF2, 93 differences between them of over 0.3 eV (5.1 on average) were 15% off, and 95% had the right sign. So rev-vdW-DF2 missed our pass mark (0.5 eV and 15%). For 3 that burn two precursors' ligands, the mean absolute error was 5.53 eV (8.9% of the mean size) in rev-vdW-DF2, 4.46 (7.1%) in r²SCAN+rVV10, 5.67 (9.1%) in optB88-vdW and 4.88 (7.8%) in RPBE. So rev-vdW-DF2 missed our pass mark (the same).", "Against 15 barriers of small molecules on Ru, Rh, Ir and NiAl, derived from measurements (three are those of functionals that match molecular beams, one of them RPBE), the mean absolute error was 0.41 eV (46% of the mean size) in rev-vdW-DF2, 0.50 (55%) in r²SCAN+rVV10, 0.35 (39%) in optB88-vdW and 0.16 (18%) in RPBE. On average rev-vdW-DF2 put the 7 from the gas 0.56 eV (77%) too low, the 5 splittings on the surface 0.29 eV (31%) too low and the 3 recombinations 0.28 eV (22%) too high. In rev-vdW-DF2, 29 differences between them of over 0.2 eV (0.87 on average) were 58% off, and 86% had the right sign. So rev-vdW-DF2 missed our pass mark (0.2 eV and 25%, with differences under 50% off and 85% right in sign). RPBE met it. Trends between faces are barely tested. No measured case had a halogen, a precursor or a large ligand, or was on Mo or a silicide.", "Against 9 binding energies of H, O and small molecules on Ru, Rh and Ir, derived from measurements, the mean absolute error was 0.33 eV (29% of the mean size) in rev-vdW-DF2, 0.49 (43%) in r²SCAN+rVV10, 0.33 (29%) in optB88-vdW and 0.29 (25%) in RPBE. In rev-vdW-DF2, all of them were too strong. RPBE's error is mostly that of NH₃ and two alkanes, which it binds too weakly or not at all. In rev-vdW-DF2, 7 differences between them of over 0.2 eV (0.61 on average) were 25% off, and 100% had the right sign. So rev-vdW-DF2 missed our pass mark (0.2 eV and 25%, with differences under 50% off and 85% right in sign). Trends between faces are barely tested. No measured case had a halogen, a precursor or a large ligand, or was on Mo or a compound."], "this_network": {"fragments": 81, "steps": {"with a saddle": 117, "with an estimated top": 1}, "layers": 16}, "how_steps_are_given": "Each functional's list is the reaction energy and the barrier (electronic, in eV), and log10 of the rate constant per second at 200, 300 and 400 °C. All are for the bare face, and count from reactants that lie apart, so crowding changes them. A rate is the constant times each reactant's coverage, and a landing's is for one site at its dose's pressure. The bonds and the prefactor are rev-vdW-DF2's, and the prefactor goes with the electronic barrier at 300 °C. The lists of fastest steps rank only scissions, chosen transfers and desorption, and not additions or most other reverse steps, which may be faster.", "cycle": {"simulation": "rev-vdW-DF2's at 200 °C", "outcome": "growth, off the film's composition, with solid C favoured; the deposit rises steeply with a longer dose of Ni(iPr-amd)2, to several layers", "its last cycle's balance for each Ni atom, to two figures, without traces but with side reactions, which an endless supply of gas can make huge": "Ni(iPr-amd)2(g) + 2 SiH3N(CH3)2(g) → NiSi2(s) + 2 CH3CH(CH3)NC(CH3)NC(CH3)CH3(g) + 2 CH3NCH2(g) + 5 H2(g)", "route": "One closed route along that cycle's net flows, for one unit of NiSi2. Others run beside it, so its net reaction needn't be the balance.", "net": {"reaction": "Ni(iPr-amd)2(g) + 2 SiH3N(CH3)2(g) → NiSi2(s) + 2 CH3CH(CH3)NC(CH3)NC(CH3)CH3(g) + 2 CH3NCH2(g) + 5 H2(g)", "electronic energy, and free energy at 200, 300 and 400 °C with each gas at 1 bar, in eV": {"rev-vdW-DF2": [2.33, -2.43, -3.25, -4.08], "r²SCAN+rVV10": [2.89, -1.87, -2.69, -3.52], "optB88-vdW": [2.71, -2.05, -2.87, -3.7], "RPBE": [1.51, -3.25, -4.07, -4.9]}, "agreement": "The functionals agree on the sign at 300 °C, where they differ by up to 1.38 eV, or 43% of its mean size.", "by_other_methods": {"about": "Enthalpy at 298 K, partly from measurement. The gases and the solid's free atoms are in each method, in Gaussians, with rev-vdW-DF2's vibrations. The atoms condense by their elements' measured enthalpies of sublimation (CRC Handbook, 2000), and a compound forms from its elements in rev-vdW-DF2. It has no spin–orbit coupling, whose lowering of a heavy atom would put deposition further downhill. No rate or simulation uses it. Against the tabulated enthalpies of 12 reductions of gaseous halides and oxides by H₂, the mean absolute error was 0.46 eV (20% of the mean size) in ωB97M-V, 0.55 (23%) in ωB97M(2) and 0.35 (15%) in CCSD(T). So ωB97M-V missed our pass mark (0.5 eV and 15%). On the 26 reactions by which the slabs' methods were checked, the mean absolute error was 0.72 eV (21% of the mean size) in ωB97M-V, 0.85 (25%) in ωB97M(2) and 0.32 (9.4%) in CCSD(T). On the 3 that burn ligands, the mean absolute error was 1.68 eV (2.7% of the mean size) in ωB97M-V, 1.68 (2.7%) in ωB97M(2) and 0.32 (2.1%) in CCSD(T) (on the 1 that gave a value). No scored case had Rh or Ir. The double hybrid ωB97M(2) can break down on Ni and Co complexes: it gives 4.0 eV for Ni(CO)4 → Ni + 4 CO, over twice CCSD(T)'s 1.9. No scored case had Co.", "enthalpy_at_25_°C_eV": {"ωB97M-V": 2.08, "ωB97M(2)": 2.31}}}, "doses": [{"dose": "Ni(iPr-amd)2", "sum": "Ni(iPr-amd)2(g) + Si* → NiSi(s) + 2 CH3CH(CH3)NC(CH3)NC(CH3)CH3(g) + H2(g)", "steps": [{"step": "Ni(iPr-amd)2(g) → Ni(iPr-amd)2*", "rev-vdW-DF2": [-3.2, 0.0, 3.6, 3.6, 3.6], "r²SCAN+rVV10": [-3.63, 0.0, 3.6, 3.6, 3.6], "optB88-vdW": [-3.41, 0.0, 3.6, 3.6, 3.6], "RPBE": [0.15, 0.15, -7.3, -6.9, -6.6]}, {"step": "Ni(iPr-amd)2* → Ni(iPr-amd)* + iPr-amd*", "note": "Its top is the highest of several saddles.", "rev-vdW-DF2": [-1.84, 7.5, 8.6, 9.4], "r²SCAN+rVV10": [-1.83, 0.83, 5.0, 6.5, 7.6], "optB88-vdW": [-1.7, 7.5, 8.6, 9.3], "RPBE": [-1.78, 9.9, 10.5, 11.0], "bonds_at_the_saddle": "Ni–N 3.41 Å", "log10_prefactor": 13.8}, {"step": "Ni(iPr-amd)* → Ni(CH3CH(CH3)NC(CH3)NC(CH3)CH3)* + H*", "rev-vdW-DF2": [0.1, 0.62, 8.6, 9.6, 10.2], "r²SCAN+rVV10": [0.09, 0.62, 8.6, 9.5, 10.2], "optB88-vdW": [0.21, 0.74, 7.3, 8.5, 9.3], "RPBE": [-0.22, 0.25, 12.5, 12.8, 13.0], "bonds_at_the_saddle": "C–H 1.55 Å", "log10_prefactor": 15.0}, {"step": "Ni(CH3CH(CH3)NC(CH3)NC(CH3)CH3)* → Ni* + CH3CH(CH3)NC(CH3)NC(CH3)CH3*", "rev-vdW-DF2": [0.13, 0.27, 9.4, 10.0, 10.3], "r²SCAN+rVV10": [0.21, 0.33, 8.8, 9.4, 9.8], "optB88-vdW": [0.09, 0.23, 9.8, 10.3, 10.6], "RPBE": [0.13, 0.35, 8.5, 9.2, 9.7], "bonds_at_the_saddle": "Ni–N 2.71 Å", "log10_prefactor": 12.3}, {"step": "iPr-amd* → CH3CH(CH3)NC(CH3)NC(CH3)CH3* + H*", "rev-vdW-DF2": [0.19, 0.95, 4.9, 6.4, 7.4], "r²SCAN+rVV10": [0.11, 0.83, 6.1, 7.4, 8.3], "optB88-vdW": [0.34, 1.12, 3.0, 4.9, 6.1], "RPBE": [0.17, 0.93, 5.0, 6.5, 7.5], "bonds_at_the_saddle": "C–H 1.49 Å", "log10_prefactor": 14.7}, {"step": "CH3CH(CH3)NC(CH3)NC(CH3)CH3* → CH3CH(CH3)NC(CH3)NC(CH3)CH3(g)", "times": "2", "rev-vdW-DF2": [2.45, 2.45, -5.5, -1.1, 2.0], "r²SCAN+rVV10": [2.8, 2.8, -9.2, -4.1, -0.6], "optB88-vdW": [2.47, 2.47, -5.7, -1.2, 1.9], "RPBE": [0.6, 0.6, 13.0, 13.1, 13.1], "log10_prefactor": 20.5}, {"step": "2 H* → H2*", "rev-vdW-DF2": [-0.04, 0.4, 9.3, 10.1, 10.7], "r²SCAN+rVV10": [-0.05, 9.7, 10.4, 10.9], "optB88-vdW": [-0.09, 0.4, 9.4, 10.2, 10.7], "RPBE": [-0.01, 0.47, 8.7, 9.6, 10.2], "bonds_at_the_saddle": "H–H 1.59 Å", "log10_prefactor": 13.7}, {"step": "H2* → H2(g)", "rev-vdW-DF2": [0.58, 0.58, 9.0, 9.9, 10.6], "r²SCAN+rVV10": [0.73, 0.73, 7.4, 8.6, 9.5], "optB88-vdW": [0.52, 0.52, 9.7, 10.5, 11.1], "RPBE": [11.2, 11.7, 12.1], "log10_prefactor": 15.0}, {"step": "Ni* → Ni(s)", "reaction_energy_eV": {"rev-vdW-DF2": -0.06, "r²SCAN+rVV10": -0.2, "optB88-vdW": -0.02, "RPBE": 0.08}}, {"step": "1/2 Ni(s) + Si* → 1/2 NiSi2(s)", "times": "2", "reaction_energy_eV": {"rev-vdW-DF2": -0.05, "r²SCAN+rVV10": -0.16, "optB88-vdW": -0.03, "RPBE": 0.04}}, {"step": "NiSi2(s) → NiSi(s) + Si*", "reaction_energy_eV": {"rev-vdW-DF2": -0.44, "r²SCAN+rVV10": -0.28, "optB88-vdW": -0.45, "RPBE": -0.49}}]}, {"dose": "SiH3N(CH3)2", "sum": "NiSi(s) + 2 SiH3N(CH3)2(g) → NiSi2(s) + 2 CH3NCH2(g) + 4 H2(g) + Si*", "steps": [{"step": "SiH3N(CH3)2(g) → SiH3N(CH3)2*", "times": "2", "rev-vdW-DF2": [-2.26, 0.0, 5.0, 4.9, 4.9], "r²SCAN+rVV10": [-2.56, 0.0, 5.0, 4.9, 4.9], "optB88-vdW": [-2.16, 0.0, 5.0, 4.9, 4.9], "RPBE": [-1.14, 0.0, 5.0, 4.9, 4.9]}, {"step": "SiH3N(CH3)2* → SiH2N(CH3)2* + H*", "times": "2", "rev-vdW-DF2": [-0.45, 0.16, 12.8, 13.0, 13.1], "r²SCAN+rVV10": [0.13, 13.0, 13.1, 13.1], "optB88-vdW": [-0.29, 0.18, 12.6, 12.8, 13.0], "RPBE": [-0.5, 0.07, 13.0, 13.1, 13.1], "bonds_at_the_saddle": "Si–H 2.03 Å", "log10_prefactor": 14.4}, {"step": "SiH2N(CH3)2* → SiHN(CH3)2* + H*", "times": "2", "rev-vdW-DF2": [0.24, 0.25, 11.1, 11.5, 11.8], "r²SCAN+rVV10": [0.31, 0.31, 10.3, 11.0, 11.4], "optB88-vdW": [0.25, 0.27, 10.9, 11.4, 11.7], "RPBE": [0.19, 0.21, 11.6, 11.9, 12.2], "bonds_at_the_saddle": "Si–H 2.30 Å", "log10_prefactor": 13.8}, {"step": "SiHN(CH3)2* → SiN(CH3)2* + H*", "times": "2", "rev-vdW-DF2": [0.23, 0.27, 10.9, 11.4, 11.7], "r²SCAN+rVV10": [0.28, 0.32, 10.4, 11.0, 11.4], "optB88-vdW": [0.25, 0.3, 10.6, 11.1, 11.5], "RPBE": [0.18, 0.22, 11.4, 11.8, 12.1], "bonds_at_the_saddle": "Si–H 2.37 Å", "log10_prefactor": 13.8}, {"step": "SiN(CH3)2* → N(CH3)2* + Si*", "times": "2", "rev-vdW-DF2": [0.08, 0.84, 3.6, 5.1, 6.2], "r²SCAN+rVV10": [0.2, 0.92, 2.7, 4.3, 5.5], "optB88-vdW": [0.08, 0.84, 3.6, 5.1, 6.1], "RPBE": [0.29, 1.18, -0.1, 2.0, 3.6], "bonds_at_the_saddle": "N–Si 2.71 Å", "log10_prefactor": 12.5}, {"step": "N(CH3)2* → CH3NCH2* + H*", "times": "2", "rev-vdW-DF2": [0.38, 0.81, 6.6, 7.8, 8.7], "r²SCAN+rVV10": [0.4, 0.86, 6.0, 7.4, 8.3], "optB88-vdW": [0.43, 0.85, 6.1, 7.5, 8.4], "RPBE": [0.11, 0.67, 8.0, 9.0, 9.7], "bonds_at_the_saddle": "C–H 1.65 Å", "log10_prefactor": 14.9}, {"step": "CH3NCH2* → CH3NCH2(g)", "times": "2", "rev-vdW-DF2": [1.5, 1.5, 1.5, 4.1, 5.9], "r²SCAN+rVV10": [1.66, 1.66, -0.2, 2.6, 4.6], "optB88-vdW": [1.52, 1.52, 1.3, 3.9, 5.7], "RPBE": [0.82, 0.82, 8.8, 10.0, 10.9], "log10_prefactor": 17.3}, {"step": "NiSi(s) + Si* → NiSi2(s)", "reaction_energy_eV": {"rev-vdW-DF2": 0.44, "r²SCAN+rVV10": 0.28, "optB88-vdW": 0.45, "RPBE": 0.49}}, {"step": "2 H* → H2*", "times": "4", "values": "as above"}, {"step": "H2* → H2(g)", "times": "4", "values": "as above"}]}]}, "competing_reactions": {"fastest_steps_of_each_reactant_and_ligand": {"Ni(iPr-amd)2*": [{"step": "Ni(iPr-amd)2* → Ni(iPr-amd)* + iPr-amd*", "values": "as above"}, {"step": "Ni(iPr-amd)2* → Ni(CH3CH(CH3)NC(CH3)NC(CH3)CH3)(iPr-amd)* + H*", "rev-vdW-DF2": [-0.75, 0.9, 4.4, 5.8, 6.9], "r²SCAN+rVV10": [-0.74, 0.92, 4.2, 5.7, 6.7], "optB88-vdW": [-0.54, 0.97, 3.7, 5.2, 6.3], "RPBE": [-0.34, 1.11, 2.2, 4.0, 5.3], "bonds_at_the_saddle": "C–H 1.70 Å", "log10_prefactor": 13.7}, {"step": "Ni(iPr-amd)2* + H* → Ni(iPr-amd)* + HiPr-amd*", "note": "Its top isn't a converged saddle, but is held where a learned potential's was.", "rev-vdW-DF2": [-1.86, 0.6, 2.9, 4.6], "r²SCAN+rVV10": [-1.86, 1.45, -0.6, 1.9, 3.7], "optB88-vdW": [-1.7, 1.45, -0.6, 1.9, 3.7], "RPBE": [-1.98, 1.58, -2.0, 0.7, 2.7], "log10_prefactor": 14.6}, {"step": "Ni(iPr-amd)2* → Ni(iPr-amd)2(g)", "rev-vdW-DF2": [3.2, 3.2, -11.6, -5.8, -1.7], "r²SCAN+rVV10": [3.63, 3.63, -16.3, -9.6, -5.0], "optB88-vdW": [3.41, 3.41, -13.9, -7.7, -3.3], "RPBE": [-0.15, 0.0, 13.0, 13.1, 13.1], "log10_prefactor": 22.3}], "SiH3N(CH3)2*": [{"step": "SiH3N(CH3)2* → SiH2N(CH3)2* + H*", "values": "as above"}, {"step": "SiH3N(CH3)2* → N(CH3)2* + SiH3*", "rev-vdW-DF2": [-0.28, 0.89, 3.4, 5.1, 6.3], "r²SCAN+rVV10": [-0.41, 0.93, 3.0, 4.7, 6.0], "optB88-vdW": [-0.17, 0.89, 3.4, 5.1, 6.3], "RPBE": [-0.08, 1.05, 1.7, 3.7, 5.1], "bonds_at_the_saddle": "N–Si 2.17 Å", "log10_prefactor": 13.0}, {"step": "SiH3N(CH3)2* → SiH3N(CH3)2(g)", "rev-vdW-DF2": [2.26, 2.26, -4.7, -0.6, 2.3], "r²SCAN+rVV10": [2.56, 2.56, -7.9, -3.2, 0.0], "optB88-vdW": [2.16, 2.16, -3.6, 0.3, 3.0], "RPBE": [1.14, 1.14, 7.2, 9.2, 10.6], "log10_prefactor": 19.3}], "iPr-amd*": [{"step": "iPr-amd* → CH3CH(CH3)NC(CH3)NC(CH3)CH3* + H*", "values": "as above"}]}, "the_precursor_alone": {"about": "One dose and purge of the precursor on the clean face at 400 °C, in rev-vdW-DF2's simulation.", "gases_given_off_less_taken_up_per_nm2": {"CH3CH(CH3)NC(CH3)NC(CH3)CH3(g)": 1300, "H2(g)": 760, "Ni(iPr-amd)2(g)": -680, "C2H2(g)": 51, "HCN(g)": 37, "CH2CNH(g)": 0.39, "CH3C(CH2)NC(CH3)NC(CH3)CH3(g)": 0.051}, "left_on_each_nm2": {"C2*": 4.9, "Ni*": 3.9}, "one_of_its_routes": "Ni(iPr-amd)2(g) → Ni(s) + 2 CH3CH(CH3)NC(CH3)NC(CH3)CH3(g) + H2(g)", "steps": [{"step": "Ni(iPr-amd)2(g) → Ni(iPr-amd)2*", "values": "as above"}, {"step": "Ni(iPr-amd)2* → Ni(iPr-amd)* + iPr-amd*", "values": "as above"}, {"step": "Ni(iPr-amd)* → Ni(CH3CH(CH3)NC(CH3)NC(CH3)CH3)* + H*", "times": "2", "values": "as above"}, {"step": "Ni(CH3CH(CH3)NC(CH3)NC(CH3)CH3)* → Ni* + CH3CH(CH3)NC(CH3)NC(CH3)CH3*", "times": "2", "values": "as above"}, {"step": "Ni* + iPr-amd* → Ni(iPr-amd)*", "rev-vdW-DF2": [-0.05, 0.47, 7.7, 8.5, 9.2], "r²SCAN+rVV10": [-0.2, 0.39, 8.6, 9.3, 9.8], "optB88-vdW": [0.04, 0.56, 6.8, 7.8, 8.5], "RPBE": [0.25, 0.45, 8.0, 8.8, 9.4], "bonds_at_the_saddle": "Ni–N 2.84 Å", "log10_prefactor": 12.7}, {"step": "CH3CH(CH3)NC(CH3)NC(CH3)CH3* → CH3CH(CH3)NC(CH3)NC(CH3)CH3(g)", "times": "2", "values": "as above"}, {"step": "2 H* → H2*", "values": "as above"}, {"step": "H2* → H2(g)", "values": "as above"}, {"step": "Ni* → Ni(s)", "values": "as above"}]}, "by_thermodynamics": {"about": "Each reactant's most favourable overall reaction by itself or with the film, whatever its rate, among the calculated solids and this network's gases, by rev-vdW-DF2's free energy at 300 °C.", "Ni(iPr-amd)2": {"reaction": "15 Ni2Si(s) + Ni(iPr-amd)2(g) → Ni31Si12(s) + Si3N4(s) + 15/2 C(s) + 17/2 CH4(g)", "electronic energy, and free energy at 200, 300 and 400 °C with each gas at 1 bar, in eV": {"rev-vdW-DF2": [-9.05, -14.15, -15.05, -15.93], "r²SCAN+rVV10": [-9.67, -14.78, -15.68, -16.55], "optB88-vdW": [-9.97, -15.07, -15.97, -16.85], "RPBE": [-8.46, -13.56, -14.46, -15.34]}, "agreement": "The functionals agree on the sign at 300 °C, where they differ by up to 1.51 eV, or 10% of its mean size."}, "SiH3N(CH3)2": {"reaction": "SiH3N(CH3)2(g) → 1/4 Si3N4(s) + 1/4 SiC(s) + H2(g) + 7/4 CH4(g)", "electronic energy, and free energy at 200, 300 and 400 °C with each gas at 1 bar, in eV": {"rev-vdW-DF2": [-2.97, -3.84, -4.0, -4.16], "r²SCAN+rVV10": [-3.24, -4.11, -4.27, -4.43], "optB88-vdW": [-3.0, -3.87, -4.04, -4.19], "RPBE": [-2.63, -3.5, -3.66, -3.82]}, "agreement": "The functionals agree on the sign at 300 °C, where they differ by up to 0.61 eV, or 15% of its mean size."}}, "decomposition_in_the_gas": {"method": "Single points in Gaussian bases in our DFT code, on PBE0-D3(BJ) structures, for the single steps that a search with the learned potential OrbMol-v2 found likeliest. Saddles have transition-state theory's rates, and bonds that break without one a ceiling, from rejoining at every collision. The rates are for 10 Pa of the vapour in 100 Pa of N2, and are forward ones alone, so less is lost where the products rejoin. Surfaces, chains and routes of several steps aren't counted, and can be far faster. Against 5 measured rates of silanes' and aluminium alkyls' eliminations at high pressure, the rates were off by a mean factor of 18.1 in ωB97M-V, 19.8 in PBE0-D3(BJ) and 86.0 in r²SCAN-D4. As free-energy barriers, in ωB97M-V, 8 differences between them of over 0.2 eV (0.68 on average) were 29% off, and 100% had the right sign. So ωB97M-V missed our pass mark (tenfold, with differences under 50% off and 85% right in sign). No transition metal's rate was checked, nor the slowing at low pressure. These rates aren't in the simulation.", "Ni(iPr-amd)2": {"no_result": "It isn't given here."}, "SiH3N(CH3)2": {"fastest_at_400_°C": "SiH3N(CH3)2 → SiHN(CH3)2 + H2", "log10 of the calculated channels' forward rate per second at 200, 300 and 400 °C": {"ωB97M-V": [-14.8, -9.8, -6.3], "PBE0-D3(BJ)": [-13.4, -8.7, -5.3], "r²SCAN-D4": [-12.9, -8.3, -4.9], "ωB97M(2)": [-15.8, -10.6, -7.0], "CCSD(T)": [-15.0, -10.0, -6.5]}}}}, "simulated_growth": {"about": "Simulated every 25 °C. Growth is the metal's atoms a nm² in the last cycle, and counts from 0.15. It's unlimited, as in chemical vapour deposition, if it's over 30 or if a dose of the precursor by itself still deposits over a quarter as much after 200 to 1,900 s of it, on the shared steps, which lack any traps or routes that this cycle's add. That deposit may then still be changing, by tenfold or more. What one reactant deposits otherwise is named at about that share, and etching is a net loss of the metal. Such rates assume an endless supply of gas. Self-limited growth needn't be saturated, since the cycle may clear the residues that stop a reactant by itself. A window is where growth is self-limited, the metal's share of the deposit is within 9 at.% of the film's, the precursor doesn't go on depositing with its residues, and no foreign solid is named. One is named only if it's favoured at the end of every dose (in unlimited growth, of the precursor's), among the elements and the incomplete set of compounds, nearly all binary, that were calculated. The face also has to hold over one atom a nm² of each of its foreign elements, even if only in whole ligands, so a solid may be favoured within a window too. Of several, the one that gains most for each of its atoms is named, though another may be more stable. Where the cycles swing, and no solid passes that test in all of them, one that passes it in over half of them is named. Wherever growth passed those tests as self-limited, up to five cycles were also run with the precursor's dose 100 times as long, and likewise with that of any co-reactant with Al or Zn. The precursor's part of a deposit is its metal, and that co-reactant's is all the rest. Unless that part was then under 4.5 atoms a nm², or under 7.5 times the usual growth, whole runs followed with the dose 10 and 100 times as long, and one that swings gives its mean. A rise from one length to the next is steep if each usual dose's length adds over 0.15 atoms a nm², and over a quarter of the usual growth. Growth doesn't count as self-limited where that part passes 45 atoms a nm² (80 for the precursor on a metal, with a co-reactant of Si or B, or with one of Al or Zn where the precursor alone deposits under 0.15) with or after a steep rise, even if it then levels off. Where the hundredfold dose gave under 45, but over 13.5 and over 22.5 times the usual growth, a dose 1,000 times as long was run too, which counts only if its own rise is steep. All those runs start from the clean face, which a longer dose can poison sooner, so a rise can be missed. The amounts are given up to 400 °C, and not for the further runs. All four functionals put every checked deposition from a halide, a carbonyl or RuO4 too far uphill, by about half of its enthalpy's mean size, so a lack of growth, or etching, may be false even where they agree.", "doubt": "Any metal from the precursor by itself grows at this compound face's rates, though it would soon cover the face, so such growth may be false. The precursor's carbon has no sink in the model's main runs, so any that stays shuts the face, and limits the growth by assumption. A lack of deposition by the precursor alone, or a window's upper end, is therefore no sign that it's stable. In the other limit, if its carbon can also become graphite with no barrier, which may be too easy, the precursor alone first goes on depositing at 200 °C in rev-vdW-DF2. Only bare C atoms and chains become graphite, so any other fragments can jam the face, and delay that by over 100 K. At 200 °C in r²SCAN+rVV10; 275 °C in optB88-vdW the cycles don't settle, but swing, and their mean is given. Such swings need the model's uniform layer, and may not be real. In rev-vdW-DF2 at 225 to 300 °C a dose converts or removes nearly all of the main solid in the one layer within reach, so with a deeper reach it might go on. Near or below the simulated amounts of Si*, DFT's layers rebuild the face or react, so their saturation is unsure, and a real face may go on reacting.", "rev-vdW-DF2": {"outcomes": {"50 to 175 °C": "no growth of Ni2Si, with solid C favoured", "200 °C": "growth, off the film's composition, with solid C favoured; the deposit rises steeply with a longer dose of Ni(iPr-amd)2, to several layers", "225 to 300 °C": "unlimited growth, off the film's composition, with solid C favoured; a dose converts or removes nearly all of the main solid within reach, so the amounts may depend on that assumed depth", "325 to 375 °C": "unlimited growth, off the film's composition, with solid C favoured", "400 to 650 °C": "unlimited growth, off the film's composition, with solid C favoured; the precursor by itself deposits more if its residues can form Ni3C (which is unstable to its elements at 300 °C, and so stands for an impure film)"}, "°C": [100, 150, 200, 250, 300, 350, 400], "Ni in a cycle": [0, 0, 3.5, 88, 110, 210, 690], "Si in a cycle": [0, 0, 6.9, 180, 210, 410, 1400], "Ni from the precursor alone, with no sink for its carbon": [0.029, 0.029, 0.65, 10, 73, 220, 700], "the same if its residues can form solids": [0.029, 0.031, 0.86, 12, 66, 240, 880], "Ni from the precursor alone, if its residues can form solids, and its carbon graphite, with no barrier": [0.029, 0.032, 0.86, 12, 47, 230, 900], "atoms a nm² in a cycle with longer doses of Ni(iPr-amd)2": {"200 °C": {"times as long": [1, 10, 100], "Ni": [3.5, 23, 260], "Si": [6.9, 47, 520]}}, "still_changing_in_the_last_cycle": "150 and 200 °C", "earlier_cycles_that_did_grow_where_the_last_doesn't,_if_ten_or_more": {"175 °C": 13}, "where_the_layer_swings_from_cycle_to_cycle_so_that_the_last_ones'_mean_is_given": "225 to 250 °C", "C left in broken ligands by its first dose": [16, 15, 16, 15, 14, 9.9, 9.8], "at_175_°C_where_the_cycles_give_no_growth": {"left_on_each_nm2": {"Si*": 15, "CH2CN*": 4.9, "C2*": 0.059, "CH2C(CH)NC(CH3)NC(CH2)CH2*": 0.053}, "most_limiting_step": "None was confirmed. Making C2H2* → C2H2(g) ten times faster both ways raises the growth a few cycles later from 0.00067 to 0.0013, the most of 28 tried that pile up no residue, but that gain fades. Over the last 20 of 200 more cycles the mean growth is 0.0011 with that haste, and 0.0008 without. No other step was followed so long."}}, "r²SCAN+rVV10": {"outcomes": {"50 to 225 °C": "no growth of Ni2Si, with solid C favoured", "250 °C": "unlimited growth, off the film's composition, with solid C favoured", "275 to 650 °C": "unlimited growth, off the film's composition, with solid C favoured; the precursor by itself deposits more if its residues can form Ni3C (which is unstable to its elements at 300 °C, and so stands for an impure film)"}, "°C": [100, 150, 200, 250, 300, 350, 400], "Ni in a cycle": [0, 0, 0.028, 0.16, 2.5, 5.6, 18], "Si in a cycle": [0, 0, 0.055, 0.31, 5.1, 11, 36], "Ni from the precursor alone, with no sink for its carbon": [0, 0, 0, 0.086, 1.2, 5.8, 17], "the same if its residues can form solids": [0, 0, 0, 0.14, 1.5, 8.4, 22], "Ni from the precursor alone, if its residues can form solids, and its carbon graphite, with no barrier": [0, 0, 0, 0.13, 1.4, 7.8, 40], "still_changing_in_the_last_cycle": "225 °C", "earlier_cycles_that_did_grow_where_the_last_doesn't,_if_ten_or_more": {"225 °C": 82}, "where_the_layer_swings_from_cycle_to_cycle_so_that_the_last_ones'_mean_is_given": "200 °C", "C left in broken ligands by its first dose": [16, 16, 15, 15, 15, 12, 13], "at_225_°C_where_the_cycles_give_no_growth": {"left_on_each_nm2": {"Si*": 15, "CH2CN*": 1.9, "CH2C(CH)NC(CH3)NC(CH2)CH2*": 1.2}, "most_limiting_step": "CH3CH(CH3)NC(CH3)NC(CH3)CH3* → CH3CH(CH3)NC(CH3)NC(CH3)CH3(g), in the dose and purge of Ni(iPr-amd)2. Its barrier on the bare face is 2.80 eV. Made ten times faster both ways, it raises the growth a few cycles later from 0.12 to 0.92, the most of 26 tried that pile up no residue. Over the last 20 of 200 more cycles the mean growth is 1.1 with that haste, and 0.046 without."}}, "optB88-vdW": {"outcomes": {"50 to 200 °C": "no growth of Ni2Si, with solid C favoured", "225 to 275 °C": "unlimited growth, off the film's composition, with solid C favoured; a dose converts or removes nearly all of the main solid within reach, so the amounts may depend on that assumed depth", "300 to 650 °C": "unlimited growth, off the film's composition, with solid C favoured"}, "°C": [100, 150, 200, 250, 300, 350, 400], "Ni in a cycle": [0, 0, 0, 140, 130, 510, 2000], "Si in a cycle": [0, 0, 0, 270, 260, 1000, 4100], "Ni from the precursor alone, with no sink for its carbon": [12, 4.7, 3.7, 28, 180, 510, 2000], "Ni from the precursor alone, if its residues can form solids, and its carbon graphite, with no barrier": [12, 4.7, 3.7, 28, 190, 500, 2100], "where_the_layer_swings_from_cycle_to_cycle_so_that_the_last_ones'_mean_is_given": "250 to 275 °C", "C left in broken ligands by its first dose": [18, 18, 18, 18, 18, 8.5, 7.9], "at_200_°C_where_the_cycles_give_no_growth": {"left_on_each_nm2": {"Si*": 15, "CH2CN*": 5.0}, "most_limiting_step": "CH2CN* + H* → CH2CNH*, in the dose and purge of SiH3N(CH3)2. Its barrier on the bare face is 1.14 eV. Made ten times faster both ways, it raises the growth a few cycles later from 0.0022 to 0.21, the most of 29 tried that pile up no residue. Over the last 20 of 200 more cycles the mean growth is 0.22 with that haste, and 0.0024 without."}}, "RPBE": {"outcomes": {"50 to 650 °C": "no growth of Ni2Si"}, "°C": [100, 150, 200, 250, 300, 350, 400], "Ni in a cycle": [0, 0, 0, 0, 0, 0, 0], "Si in a cycle": [0, 0, 0, 0, 0, 0, 0], "Ni from the precursor alone, with no sink for its carbon": [0, 0, 0, 0, 0, 0, 0], "Ni from the precursor alone, if its residues can form solids, and its carbon graphite, with no barrier": [0, 0, 0, 0, 0, 0, 0], "C left in broken ligands by its first dose": [0, 0, 0, 0, 0, 0, 0], "at_400_°C_where_the_cycles_give_no_growth": {"left_on_each_nm2": {"Si*": 15, "C2*": 0.051}, "most_limiting_step": "Ni(iPr-amd)2* → Ni(iPr-amd)* + iPr-amd*, in the dose and purge of Ni(iPr-amd)2. Its barrier on the bare face is 0.37 eV. Made ten times faster both ways, it raises the growth a few cycles later from 5e-08 to 4.7e-07, the most of 25 tried that pile up no residue. Over the last 20 of 200 more cycles the mean growth is 4.7e-07 with that haste, and 5e-08 without."}}, "rev-vdW-DF2, if every adsorbate crowds every other": {"50 to 75 °C": "unlimited growth, off the film's composition, with solid Si3N4 favoured", "100 °C": "unlimited growth, off the film's composition", "125 to 150 °C": "unlimited growth, off the film's composition, with solid C favoured", "175 °C": "no growth of Ni2Si, with solid C favoured", "200 to 600 °C": "no growth of Ni2Si", "625 to 650 °C": "no growth of Ni2Si; the precursor by itself deposits more if its residues can form Ni3C (which is unstable to its elements at 300 °C, and so stands for an impure film)"}}, "one_simulated_cycle": {"about": "Cycle 100 of rev-vdW-DF2's simulation at 200 °C, on each nm². Only the largest amounts are given.", "doses": [{"dose": "Ni(iPr-amd)2", "gases_given_off_less_taken_up": {"CH3CH(CH3)NC(CH3)NC(CH3)CH3(g)": 6.9, "Ni(iPr-amd)2(g)": -3.5, "H2(g)": 3.5, "HCN(g)": 0.0079, "C2H2(g)": 0.0052}, "left_after_its_purge": {"Si*": 14, "CH2CN*": 5.0}, "change_in_solids": {"NiSi(s)": 5.3, "NiSi2(s)": -1.9}}, {"dose": "SiH3N(CH3)2", "gases_given_off_less_taken_up": {"H2(g)": 14, "SiH3N(CH3)2(g)": -6.9, "CH3NCH2(g)": 6.9, "HCN(g)": 0.015, "C2H4(g)": 0.013, "C2H2(g)": 0.0088, "CH2CNH(g)": 0.0071}, "left_after_its_purge": {"Si*": 15, "CH2CN*": 5.0}, "change_in_solids": {"NiSi2(s)": 5.3, "NiSi(s)": -5.3}}], "atoms_still_piling_up_in_each_cycle": {"H": 0.017, "N": 0.014}}, "simulated_window_up_to_400_°C": {"rev-vdW-DF2": "none", "r²SCAN+rVV10": "none", "optB88-vdW": "none", "RPBE": "none", "agreement": "No functional has one.", "rev-vdW-DF2, if every adsorbate crowds every other": "none"}}